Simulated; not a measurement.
{"title": "The residual resistivity of IrAl (CsCl type) with F on sites of Ir, 6.1 for each 100 of all its sites, which is 12% of its Ir sites", "composition, at.%": {"Ir": 43.9, "Al": 50.0, "F": 6.1}, "the perfect crystal": "IrAl (CsCl type), Pm-3m (221)", "series": ["The residual resistivity of IrAl (CsCl type) with F on sites of Ir", "The residual resistivity of IrAl (CsCl type) with defects, about 6 for each 100 of all the crystal's sites", "The residual resistivity of aluminides with F on sites of the other element, about 6 for each 100 of all the crystal's sites"], "method": "The Kubo–Greenwood formula, summed by our own script on the levels and velocities of plane-wave PAW DFT in VASP 6.6.1, in r²SCAN, PBEsol and LDA, all on structures that PBEsol relaxed at 520 eV on 2×2×2 k-points. Each method has one self-consistent run on each cell, on 8 other inequivalent k-points, at 400 eV, with a Gaussian smearing of 0.1 eV and the PBE PAW datasets F, Al and Ir. The runs have no spin, and no moments were tried. A periodic cell conducts perfectly by itself, so each one's conductivity, as a mean over directions, was summed with an added scattering rate η of 0.1 to 0.5 eV (a Lorentzian's half width), and fitted to 1/(ρ + aη) + cη. The result is the cells' mean ρ, and the extrapolation is our own. The atoms are at rest, so it leaves out phonons, as well as grain boundaries, surfaces, spin–orbit coupling and localisation beyond the cell.", "structures found by": "Three supercells of different shapes each had 106 Ir and 106 Al sites. In each, 13 random Ir atoms were replaced by F. Each cell was shaken and relaxed on the learned potential PET-MAD, and PBEsol then relaxed its atoms and its cell. The disorder is frozen in, and wasn't annealed. We didn't calculate whether the crystal would hold so much, or would hold it in this form, so a real film may instead have other defects, clusters or a second phase.", "our tests": "We compared about 680 of our results with about 3 defects for each 100 sites, in PBEsol, with the dilute limit by another method and program, which they needn't match exactly. In hosts with ample carriers, about 530 defects with no spin gave a median of 0.99 times that limit, with four fifths between 0.78 and 1.22 times, and all between 0.3 and 2.5. Another 70 weak scatterers, whose limit is under 5 µΩ·cm, gave 0.8 to 2.3 times, and 34 that were run with spin 0.2 to 1.9. In semimetals and other hosts with few carriers, 46 gave 0.1 to 3.3 times. That leaves out the cases that we call unresolved and ten whose guests lay in another place, and no larger amount was compared. The functionals share these errors, so their spread is no bound on them.", "lab check": "This method narrowly passed its lab check on crystals. r²SCAN (or PBEsol, for three with moments) was off by a factor of 1.32 on average, where our limit for passing is 1.35, against the measured residual resistivities of 21 crystals with 2 to 26% of vacancies or solutes. It gave 0.6 to 1.3 times the measured value, but 3.5 times for one nitride whose perfect crystal is unstable. It put in the right order all ten pairs that differ only in amount, and whose measured values differ by over 20%. None had interstitials or exchanged atoms, and none was of NiAl, TiN, Ru, Mo, Rh or Ir.", "doubts": ["Spin–orbit coupling, which these values lack, raised the resistivity of a lone defect of their sort by 22% in our other runs.", "Some of these results are doubtful; see the notes after them."], "results": {"r²SCAN": {"the residual resistivity, in µΩ·cm": 141, "the same from each cell alone, µΩ·cm": [163, 156, 103], "the same from η of 0.2 to 0.6 eV, µΩ·cm": 152, "the same for the perfect crystal, which should give zero, µΩ·cm": 1.2, "states at the Fermi level, per eV and atom": 0.16, "the perfect crystal's states there": 0.18}, "PBEsol": {"the residual resistivity, in µΩ·cm": 140, "the same from each cell alone, µΩ·cm": [158, 152, 112], "the same from η of 0.2 to 0.6 eV, µΩ·cm": 149, "the same for the perfect crystal, which should give zero, µΩ·cm": 1.9, "states at the Fermi level, per eV and atom": 0.18, "the perfect crystal's states there": 0.19}, "LDA": {"the residual resistivity, in µΩ·cm": 141, "the same from each cell alone, µΩ·cm": [157, 151, 114], "the same from η of 0.2 to 0.6 eV, µΩ·cm": 148, "the same for the perfect crystal, which should give zero, µΩ·cm": 2.2, "states at the Fermi level, per eV and atom": 0.18, "the perfect crystal's states there": 0.19}}, "the methods' range, as % of their mean": 1, "the resistivity over the number of defects for each 100 of all the sites, µΩ·cm": {"r²SCAN": 23, "PBEsol": 23, "LDA": 23}, "each element's rough share of the states at the Fermi level within the atoms' spheres, in r²SCAN, %": {"Ir": 91, "Al": 7, "F": 2}, "the relaxed cells, in PBEsol": {"density, g/cm³": 12.3, "the perfect crystal's density, g/cm³": 13.6, "swelling over the perfect crystal with as many sites, % by volume (unsure by 0.5 points or more)": 0.1, "the largest principal strain of any cell against the perfect crystal, at equal volumes, % (unsure by up to 2 points)": 0.7, "rms move of the atoms from their sites, Å": 0.27, "shortest and typical distance from an atom of the first element to the nearest of the second, Å": {"F–F": [2.16, 2.98], "F–Ir": [2.27, 2.5], "F–Al": [1.85, 1.95], "Ir–Ir": [2.8, 2.94], "Ir–Al": [2.44, 2.55], "Al–Al": [2.66, 2.89]}}, "the first cell": {"vectors, Å": [[-0.006, -11.889, 5.988], [2.968, -5.959, -12.008], [15.035, 3.003, 3.04]], "atoms, Å": [["F", 2.87, -7.75, -0.14], ["F", 3.99, -5.76, -0.01], ["F", 5.95, -15.53, -5.64], ["F", 5.61, -8.88, 3.14], ["F", 6.12, -5.48, -5.09], ["F", 5.92, -3.82, -6.5], ["F", 9.27, -12.65, -3.07], ["F", 9.38, -11.85, 2.26], ["F", 9.04, -1.93, -2.74], ["F", 14.68, -14.11, -3.01], ["F", 15.01, -9.72, 3.2], ["F", 14.8, -5.03, 5.98], ["F", 14.79, 0.03, 3.88], ["Al", 4.55, -10.4, -7.51], ["Al", 4.48, -16.27, -4.56], ["Al", 4.46, -13.36, -4.52], ["Al", 4.5, -13.41, -1.43], ["Al", 4.47, -10.4, -4.51], ["Al", 4.42, -10.34, -1.45], ["Al", 4.41, -10.39, 1.39], ["Al", 4.67, -10.31, 4.31], ["Al", 4.59, -7.32, -7.44], ["Al", 4.48, -7.43, -4.52], ["Al", 4.38, -7.55, -1.42], ["Al", 4.81, -7.69, 1.8], ["Al", 4.49, -7.51, 4.59], ["Al", 4.46, -4.48, -7.5], ["Al", 4.49, -4.46, -4.52], ["Al", 4.35, -4.49, -1.43], ["Al", 4.47, -4.46, 1.51], ["Al", 7.46, -10.41, -7.53], ["Al", 4.46, -13.46, 1.46], ["Al", 4.49, -1.5, -1.54], ["Al", 4.53, -1.46, 1.47], ["Al", 7.43, -16.32, -4.63], ["Al", 7.44, -13.36, -4.53], ["Al", 7.41, -13.37, -1.48], ["Al", 7.55, -10.48, -4.43], ["Al", 7.53, -10.46, -1.58], ["Al", 7.38, -10.33, 1.63], ["Al", 7.57, -10.48, 4.38], ["Al", 7.41, -7.34, -7.44], ["Al", 7.46, -7.38, -4.51], ["Al", 7.56, -7.48, -1.49], ["Al", 7.54, -7.47, 1.56], ["Al", 7.42, -7.48, 4.44], ["Al", 10.45, -13.3, -4.48], ["Al", 7.41, -4.51, -7.41], ["Al", 7.59, -4.34, -4.37], ["Al", 7.58, -4.38, -1.52], ["Al", 7.53, -4.4, 1.56], ["Al", 10.46, -10.38, -7.48], ["Al", 7.24, -13.61, 1.33], ["Al", 7.57, -1.52, -1.59], ["Al", 7.49, -1.46, 1.52], ["Al", 10.47, -7.4, -7.47], ["Al", 7.5, 1.48, 1.51], ["Al", 10.45, -13.31, -1.55], ["Al", 10.44, -10.46, -4.46], ["Al", 10.46, -10.45, -1.56], ["Al", 10.47, -10.45, 1.58], ["Al", 10.47, -10.46, 4.48], ["Al", 10.5, -7.41, -4.49], ["Al", 10.5, -7.44, -1.48], ["Al", 10.5, -7.44, 1.51], ["Al", 10.5, -7.44, 4.52], ["Al", 13.51, -13.47, -4.48], ["Al", 10.47, -4.45, -7.47], ["Al", 10.45, -4.36, -4.44], ["Al", 10.46, -4.39, -1.52], ["Al", 10.52, -4.46, 1.55], ["Al", 10.52, -4.46, 4.53], ["Al", 10.43, -1.51, -4.41], ["Al", 10.48, -1.48, -1.5], ["Al", 10.5, -1.47, 1.54], ["Al", 13.49, -7.41, -7.47], ["Al", 10.53, 1.55, 1.54], ["Al", 13.53, -13.43, -1.53], ["Al", 13.5, -10.38, -4.54], ["Al", 13.5, -10.39, -1.49], ["Al", 13.5, -10.39, 1.48], ["Al", 13.55, -10.34, 4.49], ["Al", 13.52, -7.41, -4.52], ["Al", 13.5, -7.43, -1.51], ["Al", 13.57, -7.52, 1.56], ["Al", 13.62, -7.45, 4.52], ["Al", 13.59, -7.35, 7.44], ["Al", 13.52, -4.4, -7.55], ["Al", 13.52, -4.44, -4.5], ["Al", 13.51, -4.46, -1.47], ["Al", 13.49, -4.47, 1.51], ["Al", 13.55, -4.55, 4.53], ["Al", 16.58, -10.42, -4.58], ["Al", 13.5, -1.5, -4.53], ["Al", 13.52, -1.51, -1.43], ["Al", 13.57, -1.42, 1.58], ["Al", 13.58, -1.4, 4.4], ["Al", 13.5, 1.53, 1.63], ["Al", 16.46, -4.36, -7.67], ["Al", 16.52, -13.37, -1.48], ["Al", 16.52, -10.35, -1.46], ["Al", 16.48, -10.34, 1.54], ["Al", 1.45, -13.31, 1.49], ["Al", 16.52, -7.39, -4.52], ["Al", 16.52, -7.42, -1.51], ["Al", 1.49, -10.42, -1.4], ["Al", 1.37, -10.41, 1.4], ["Al", 1.36, -10.31, 4.4], ["Al", 16.53, -4.43, -4.48], ["Al", 16.52, -4.46, -1.48], ["Al", 1.51, -7.48, -1.51], ["Al", 1.63, -7.51, 1.32], ["Al", 4.57, -13.48, -7.36], ["Al", 16.54, -1.5, -4.51], ["Al", 1.47, -4.5, -4.47], ["Al", 1.45, -4.48, -1.4], ["Al", 1.67, -4.6, 1.32], ["Al", 1.38, -1.57, -1.44], ["Al", 4.47, -7.41, -10.58], ["Ir", 3.04, -11.67, -9.07], ["Ir", 3.02, -17.74, -6.0], ["Ir", 2.91, -14.8, -5.98], ["Ir", 2.99, -14.85, -2.97], ["Ir", 2.99, -11.88, -6.07], ["Ir", 2.94, -11.89, -3.0], ["Ir", 3.02, -11.93, -0.03], ["Ir", 2.94, -11.83, 2.98], ["Ir", 3.07, -8.85, -8.86], ["Ir", 3.0, -8.92, -6.02], ["Ir", 2.97, -8.95, -3.06], ["Ir", 2.86, -8.94, 2.98], ["Ir", 3.0, -5.97, -9.03], ["Ir", 2.99, -5.95, -6.04], ["Ir", 2.97, -5.98, -3.04], ["Ir", 3.0, -6.05, 3.03], ["Ir", 2.9, -3.01, -5.97], ["Ir", 2.91, -2.98, -2.97], ["Ir", 3.0, -2.92, 0.01], ["Ir", 3.05, -0.06, -0.12], ["Ir", 5.95, -14.76, -3.02], ["Ir", 5.98, -11.87, -5.96], ["Ir", 5.92, -11.87, -2.99], ["Ir", 6.02, -11.86, 0.0], ["Ir", 5.99, -12.02, 2.95], ["Ir", 5.97, -8.9, -9.02], ["Ir", 6.0, -8.9, -6.0], ["Ir", 6.0, -8.92, -3.04], ["Ir", 6.03, -8.88, -0.04], ["Ir", 6.07, -8.89, 6.09], ["Ir", 5.98, -5.89, -9.09], ["Ir", 5.92, -6.01, -2.7], ["Ir", 6.26, -5.96, 0.08], ["Ir", 6.03, -5.85, 2.97], ["Ir", 5.91, -3.09, -2.94], ["Ir", 6.03, -2.98, 0.03], ["Ir", 5.99, -2.9, 3.05], ["Ir", 6.02, 0.02, -0.05], ["Ir", 8.81, -15.03, -2.96], ["Ir", 8.94, -11.88, -6.07], ["Ir", 8.94, -11.89, -0.11], ["Ir", 8.97, -8.9, -5.98], ["Ir", 9.01, -8.92, -3.01], ["Ir", 9.03, -8.98, 0.03], ["Ir", 9.0, -8.86, 3.04], ["Ir", 9.02, -8.92, 6.0], ["Ir", 8.94, -5.96, -9.0], ["Ir", 9.02, -5.92, -5.99], ["Ir", 8.98, -5.94, -2.99], ["Ir", 9.07, -5.95, 0.03], ["Ir", 9.01, -5.9, 3.04], ["Ir", 9.01, -2.92, -6.01], ["Ir", 9.03, -2.98, 0.1], ["Ir", 9.0, -2.93, 3.09], ["Ir", 9.01, -0.01, 0.03], ["Ir", 11.83, -14.86, -3.01], ["Ir", 11.92, -11.89, -6.0], ["Ir", 12.12, -11.88, -3.0], ["Ir", 11.95, -11.9, 0.01], ["Ir", 12.12, -11.9, 3.05], ["Ir", 11.98, -8.91, -5.97], ["Ir", 12.0, -8.91, -3.01], ["Ir", 11.99, -8.93, -0.02], ["Ir", 11.98, -8.93, 2.96], ["Ir", 12.02, -8.92, 5.95], ["Ir", 11.93, -5.93, -8.95], ["Ir", 12.03, -5.91, -5.97], ["Ir", 12.0, -5.93, -2.99], ["Ir", 12.01, -5.95, 0.01], ["Ir", 11.99, -5.98, 3.02], ["Ir", 11.94, -5.97, 6.03], ["Ir", 12.02, -2.97, -6.01], ["Ir", 12.03, -2.96, -2.98], ["Ir", 12.01, -2.97, 0.03], ["Ir", 12.0, -2.98, 3.02], ["Ir", 12.01, 0.01, 0.04], ["Ir", 11.93, 0.01, 2.99], ["Ir", 15.05, -11.7, -3.02], ["Ir", 15.01, -11.89, -0.02], ["Ir", 15.02, -0.2, -3.03], ["Ir", 15.06, -8.91, -6.04], ["Ir", 15.02, -8.86, -3.06], ["Ir", 14.99, -8.91, -0.03], ["Ir", 14.99, -8.93, 6.11], ["Ir", 15.06, -5.91, -6.04], ["Ir", 15.01, -5.94, -3.01], ["Ir", 15.01, -5.96, -0.01], ["Ir", 14.95, -5.97, 2.95], ["Ir", 15.04, -2.98, -5.96], ["Ir", 15.02, -3.02, -2.94], ["Ir", 15.01, -2.99, 0.07], ["Ir", 15.01, -3.04, 3.04], ["Ir", 14.99, -0.01, 0.0]]}, "notes_on_the_results": {"doubts": ["In the relaxation up to 13 of a cell's atoms on sites moved by over 0.6 Å, so many of its defects may have changed their form, and the name says only how they began.", "A relaxation stopped early, with forces of up to 0.12 eV/Å and pressures of up to 0.1 GPa."]}, "run_times": ["relaxations with the learned potential PET-MAD, and not DFT, 4 runs (212 atoms): 33 to 1,169 s each on 4 vCPUs (AMD EPYC, Intel Xeon).", "PBEsol relaxation, in VASP, 10 runs (212 atoms): 1,059 to 5,886 s each on 32 vCPUs (AMD EPYC, Intel Xeon).", "r²SCAN single point with optical matrix elements, in VASP, 6 runs (212 atoms): 1,613 to 4,742 s each on 32 vCPUs (AMD EPYC, Intel Xeon).", "PBEsol single point with optical matrix elements, in VASP, 6 runs (212 atoms): 1,468 to 2,046 s each on 32 vCPUs (AMD EPYC).", "LDA single point with optical matrix elements, in VASP, 6 runs (212 atoms): 1,101 to 2,228 s each on 32 vCPUs (AMD EPYC)."]}